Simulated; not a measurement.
{"formula": "Hf4AlP", "space_group": "P4/mcc", "property": "electric field gradients and quadrupole couplings", "method": {"name": "r²SCAN", "program": "dft", "known_error": "In our tests on 74 crystals, 83 quadrupole couplings of various elements lay typically 10% from the measured ones, and within 25% four times in five, though small ones can be far off."}, "notes": ["The gradients are for atoms at rest. Vzz is the tensor's principal value of largest size. A coupling is the size of eQVzz/h, for the isotope's tabulated quadrupole moment Q (Stone, IAEA, INDC(NDS)-0833, 2021).", "Spin–orbit coupling is left out, which can move the gradients at and beside Hf. In our tests it moved some heavy elements' by next to nothing, and Bi's in Bi₂Se₃ by over half."], "caution": "Some of these results are doubtful; see the notes after them.", "structure": {"cell": {"a": 6.553, "c": 5.263}, "sites": [["Hf", "8m", 0.1632, 0.3523, 0], ["Al", "2a", 0, 0, 0.25], ["P", "2c", 0.5, 0.5, 0.25]], "relaxed_in": "r²SCAN", "starting_structure": "a calculated one from the Alexandria database"}, "values": {"sites": {"Hf": {"Vzz_1e21_V_per_m2": 7.74, "asymmetry": 0.38, "isotope": "177Hf", "quadrupole_coupling_size_MHz": 631, "highest_NQR_line_MHz": 133}, "Al": {"Vzz_1e21_V_per_m2": 1.01, "asymmetry": 0.0, "Vzz_axis": "along c (towards a neighbouring Al)", "isotope": "27Al", "quadrupole_coupling_size_MHz": 3.57, "highest_NQR_line_MHz": 1.07}, "P": {"Vzz_1e21_V_per_m2": 7.37, "asymmetry": 0.0}}}, "ground_state": {"method": "r²SCAN", "program": "dft", "energy_above_hull_meV_per_atom": 28, "magnetic_order": "none"}, "notes_on_the_results": {"notes": ["By Löwdin's projections, Al's p orbital along the axis of Vzz holds 0.75 electrons, and the two across it 0.93 each on average. These counts move charge from anions to cations, so they compare only between sites with like neighbours, and to about 0.03 electron. In our tests an imbalance of under 0.2 electron followed the gradient poorly.", "At Hf and P, a coarser mesh of k-points may change the gradient by up to a quarter, or by 0.04 × 10²¹ V/m² where it is small."]}, "run_times": {"this_property": ["r²SCAN single point with electric field gradients (12 atoms, 784 k-points): 10 s on 16 vCPUs (Intel Xeon).", "r²SCAN single point with electric field gradients (12 atoms, 384 k-points): 47 s on 4 vCPUs (Intel Xeon).", "r²SCAN single point (12 atoms, 384 k-points): 48 s on 4 vCPUs (Intel Xeon).", "Together these used 9.0 vCPU-minutes."]}}